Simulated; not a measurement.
{"formula": "Ni3Sn5Sb", "space_group": "P2/m", "property": "Bader charges", "method": {"name": "r²SCAN, with Bader's analysis of the density", "program": "our DFT code", "known_error": "In our tests on over 100 crystals, our DFT code's and VASP's mean charges of an element differed by 0.01 e in the median, and by about 0.3 e at most, in perchlorates, where our DFT code's match a calculation with all the electrons."}, "notes": ["Sites are numbered by element in the order of the structure's list, and are given only where an element's atoms differ by 0.05 e or more.", "A Bader charge is not an oxidation state: in a salt it's usually smaller, and in an alloy it also counts how the atoms share the space.", "Our own script averages the atoms' charges, and gives any maximum of the density on a bond between two like atoms of a non-metal or metalloid to those atoms.", "Electrons between the atoms, as in an electride, count as an atom's unless the density has a maximum there.", "The values leave out spin–orbit coupling.", "The remaining notes are on the crystal's structure and ground state.", "r²SCAN puts grey tin, the reference for Sn, about 0.1 eV per atom too far below white tin, the metal (against the real difference in Mehl et al., arXiv:2010.07168). So a metal's formation energy can be about 0.1 eV too high for each Sn atom, as our fit to measured intermetallics also finds, with a wide scatter. That changes its energy above the hull only where elemental Sn is a competing phase."], "structure": {"cell": {"a": 6.385, "b": 3.405, "c": 17.2, "beta": 90.9}, "sites": [["Ni", "1a", 0, 0, 0], ["Ni", "1h", 0.5, 0.5, 0.5], ["Ni", "2m", 0.0036, 0, 0.6701], ["Ni", "2n", 0.4934, 0.5, 0.8314], ["Sn", "2m", 0.3491, 0, 0.5942], ["Sn", "2m", 0.3534, 0, 0.9298], ["Sn", "2m", 0.3588, 0, 0.2638], ["Sn", "2n", 0.1461, 0.5, 0.4281], ["Sn", "2n", 0.1487, 0.5, 0.0982], ["Sb", "2n", 0.1358, 0.5, 0.7671]], "relaxed_in": "r²SCAN", "starting_structure": "a calculated one from the Alexandria database"}, "values": {"mean_charges_e": {"Ni": -0.51, "Sn": 0.3, "Sb": 0.03}, "charges_of_unlike_sites_e": {"Ni1": -0.53, "Ni2": -0.57, "Ni3": -0.46, "Ni4": -0.51, "Sn1": 0.3, "Sn2": 0.29, "Sn3": 0.32, "Sn4": 0.27, "Sn5": 0.33}, "mean_basin_volumes_Å3": {"Ni": 15.1, "Sn": 23.3, "Sb": 24.9}}, "ground_state": {"method": "r²SCAN", "program": "our DFT code", "energy_above_hull_meV_per_atom": 77, "magnetic_order": "none"}, "run_times": {"this_property": ["Our DFT code, r²SCAN single point with Bader charges (18 atoms, 224 k-points): 33 s on 16 vCPUs (AMD EPYC)."]}}